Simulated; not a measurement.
{"formula": "Ba2PuO6", "space_group": "C2/m", "property": "effective masses", "method": {"name": "r²SCAN without spin–orbit coupling or phonons, as the bare bands' conductivity masses, averaged over each edge's carriers at 300 K", "program": "The DFT code and BoltzTraP2 26.3.1", "known_error": "Our tests don't cover masses that fail their checks, or that are from a gap under 0.1 eV."}, "notes": ["Carrier masses, by BoltzTraP2 on the DFT code's bands in r²SCAN without spin–orbit coupling, whose gap is 0.06 eV. They are averaged over the carriers in all of a band edge's valleys at 300 K, with one relaxation time. Below, k is in the reciprocal axes of the conventional cell. The figures in these notes are only a guide, and aren't given as values.", "In reality an actinide's 5f bands are much changed by spin–orbit coupling and by correlation, which are left out, so the figures for any edge that is made of them are only a rough guide.", "The remaining notes are on the crystal's structure and ground state.", "A partly filled 5f shell has several states in r²SCAN, and a calculation can end in one that is up to 0.1 eV per atom above the lowest, with another gap and another ranking of the magnetic orders. An order of the 5f electrons can distort a crystal far more here than it really does: in our tests it strained a cubic one by 3.5%.", "r²SCAN puts the filled 5f levels of plutonium too high and the empty ones too low, so the real gap may be much wider than r²SCAN's, as it was by 1.5 to 2 eV in our tests of three dioxides.", "The ground state's two gaps alone don't show whether spin–orbit coupling has inverted the bands.", "r²SCAN can choose the wrong magnetic order, or give one to a crystal that really has none."], "caution": "Some of these results are doubtful; see the notes after them.", "structure": {"cell": {"a": 10.709, "b": 5.725, "c": 6.308, "beta": 125.24}, "sites": [["Ba", "4i", 0.2346, 0, 0.7299], ["Pu", "2a", 0, 0, 0], ["O", "4i", 0.2176, 0, 0.1379], ["O", "8j", 0.0474, 0.2304, 0.2641]], "relaxed_in": "r²SCAN", "starting_structure": "a calculated one from the Alexandria database"}, "values": {"electron_mass_mₑ": null, "hole_mass_mₑ": null}, "ground_state": {"method": "r²SCAN", "program": "dft", "energy_above_hull_meV_per_atom": 111, "magnetic_order": "ferromagnetic"}, "notes_on_the_results": {"notes": ["Electrons, whose edge lies at a point near k = (0.55, 0, −0.5): 0.75 mₑ along b, 0.80 at 14° from a and 2.28 at 14° from the normal to the ab plane, with a harmonic mean of 0.99. Their density-of-states mass, that of one band with both spins which would hold as many carriers as all their valleys do, is 0.91 mₑ. At the edge's own wavevector, the next band of its spin lies 2.35 eV higher. Among the states within 0.1 eV of the edge, that vertical distance falls to about 2.19 eV. The other spin's edge lies about 2.14 eV higher.", "Holes, whose edge lies at a point near k = (0.6, 0, 0.29): 1.60 mₑ at 13° from a, 4.83 along b and 5.07 at 13° from the normal to the ab plane, with a harmonic mean of 2.92. Their density-of-states mass, that of one band with both spins which would hold as many carriers as all their valleys do, is 3.59 mₑ. At the edge's own wavevector, the next band of its spin lies 0.25 eV lower. Among the states within 0.1 eV of the edge, that vertical distance falls to zero. The other spin's edge lies about 0.23 eV lower.", "With a gap under 0.1 eV the masses are unsure, since a slight error in the levels could close it, or change a light mass greatly.", "The remaining notes are on the crystal's structure and ground state.", "The crystal's relaxation began in space group P4/mnc with 18 atoms in the primitive cell, and didn't keep that symmetry.", "The ground state's moments on plutonium are the spins alone, without the orbital moments that spin–orbit coupling brings. The real moments on plutonium, and their order, may be quite different, or they may vanish."]}, "run_times": {"this_property": ["r²SCAN single point with band energies, 7 runs (9 atoms, 288 k-points, spin-polarised): from 20 s (bands at 320 k-points) to 61 s (bands at 247 k-points) on 16 vCPUs, summing to 4.1 min.", "BoltzTraP2, band interpolation and Boltzmann transport (9 atoms, 7 bands, 576 irreducible k-points): 7 s on 4 vCPUs (AMD EPYC).", "Together these used 66 vCPU-minutes."]}}